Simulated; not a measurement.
{"formula": "LiCa3SbO6", "space_group": "R-3c", "property": "lattice thermal conductivity", "of": {"temperature_K": 600}, "method": {"name": "the phonons' Boltzmann equation with three-phonon, four-phonon and isotope scattering, and wave-like tunnelling between branches, on forces from r²SCAN", "program": "The DFT code, phono3py 4.13 and FourPhonon 1.3, with our own scripts for the force constants", "known_error": "In our tests near 300 K, some in PBEsol, crystals that were too anharmonic for this method or had imaginary modes came out at 0.3 to 4 times the measured value."}, "notes": ["The crystal is taken as perfectly ordered, and any mixing of its elements on one kind of site, as in a solid solution, would usually lower the conductivity, and greatly if their masses differ widely.", "Wavevectors q are in the reciprocal axes of the conventional cell.", "The values leave out spin–orbit coupling.", "The remaining notes are on the crystal's structure and ground state.", "The gap in r²SCAN is typically 20 to 30% too narrow, by our tests."], "caution": "Some of these results are doubtful; see the notes after them.", "structure": {"cell": {"a": 9.387, "c": 10.824}, "sites": [["Li", "6a", 0, 0, 0.25], ["Ca", "18e", 0.3458, 0, 0.25], ["Sb", "6b", 0, 0, 0], ["O", "36f", 0.0332, 0.1864, 0.3945]], "relaxed_in": "r²SCAN", "starting_structure": "a calculated one from the Materials Cloud three-dimensional crystals database, as copied in the data set Massive Atomic Diversity"}, "values": {"conductivity_W_per_m_K": null}, "ground_state": {"method": "r²SCAN", "program": "dft", "energy_above_hull_meV_per_atom": 0, "magnetic_order": "none"}, "notes_on_the_results": {"notes": ["The conductivity isn't settled, since at 600 K the calculated widths of its phonons are on average 39.3% of their frequencies, counting none as over 100%, and we trust this perturbation theory only up to 8%. Without four-phonon scattering, whose calculated rates are unsure once they are so high, the mean width would be 15.2%. The fitted force constants give no imaginary phonon.", "The solution itself came to 1.16 W/(m K), as a mean over directions. That and the figures below may be far off, and count as no values. In our tests, crystals that were too anharmonic mostly came out at 0.4 to 0.9 times their measured conductivities, but CuI at 4 times. The force constants were fitted to the forces in 64 randomly displaced supercells, with Born charges found by perturbation theory with r²SCAN.", "By direction, the solution came to 1.07 W/(m K) in the plane of a and b, and 1.32 along c.", "The heat capacity is 3.11 MJ/(m³ K). In displacements as large as classical thermal motion's, the cubic forces are 22% of the harmonic ones. The strongest bonds set that figure, which says little of a loosely held atom. Over all the modes, most of which carry little heat, the phonons' widths are on average 39.3% of their frequencies, and would be 15.2% without four-phonon scattering. Four-phonon collisions make 47% of the scattering of those that carry the heat.", "Half of the heat is carried by phonons below 159 cm⁻¹, and nine tenths below 646, in a spectrum that reaches 726 and whose widest gap runs from 486 to 549. Half is carried by free paths of over 0.60 nm, in modes that hold 2.0% of the heat capacity. Half is carried by phonons that are faster than 2.4 km/s, and half by those that live longer than 0.30 ps. These medians follow whichever modes still carry the heat, so more scattering can raise them.", "By frequency, in steps of 100 cm⁻¹ from zero, the shares of the heat are 46, 8, 6, 5, 4, 8 and 22%, with 1% above 700. By branch, counted from the lowest at each wavevector, the first 6 carry 12, 22, 12, 1, 0 and 0%, and the other 60 together 53%.", "These are the 8 modes with the largest shares of the heat on this mesh of 375 wavevectors, each with its number of equivalent wavevectors, its frequency, speed and lifetime, and their joint share: branch 2 at q = (1/5, 0, 1/5), ×6, 42 cm⁻¹, 4.1 km/s, 4.2 ps, 9.2%; branch 2 at q = (0, 1/5, 1/5), ×6, 42 cm⁻¹, 3.9 km/s, 2.1 ps, 4.3%; branch 3 at q = (0, 0, 1/5), ×2, 44 cm⁻¹, 7.0 km/s, 2.0 ps, 4.2%; branch 3 at q = (1/5, 0, 0), ×6, 51 cm⁻¹, 5.9 km/s, 0.65 ps, 3.8%; branch 1 at q = (1/5, 0, 0), ×6, 27 cm⁻¹, 3.2 km/s, 2.1 ps, 3.7%; branch 2 at q = (1/5, 0, 0), ×6, 31 cm⁻¹, 3.6 km/s, 1.5 ps, 3.2%; branch 3 at q = (0, 1/5, 1/5), ×6, 64 cm⁻¹, 5.9 km/s, 0.53 ps, 2.5%; branch 1 at q = (0, 0, 1/5), ×2, 24 cm⁻¹, 3.8 km/s, 3.3 ps, 2.0%. The modes nearest Γ also stand for the longer waves that the mesh misses, so their shares, and those of the lowest frequencies, depend on the mesh. The four-phonon rates are sampled at random, so the lifetime and share of a mode that is scattered mostly that way can be far off.", "It would be 36% higher without four-phonon scattering, the same with one isotope of each element, and the same by relaxation times. Tunnelling between modes gives 75% of it, or 0.87 W/(m K), which is left out of the shares of the heat above. Our own correction for the longest sound waves, which phono3py's mesh samples poorly, gives 3% of the conductivity. In grains of 100 nm, whose walls scatter every phonon, it is 1.14 W/(m K), or 98% as much. That includes 0.87 W/(m K) of tunnelling, which was calculated again with the walls' scattering added to the modes' widths. Of the heat in those grains, tunnelling aside, half is carried below 178 cm⁻¹ and nine tenths below 647, and the lowest three branches carry 44%. With tunnelling, the conductivity within such a grain is 1.07 W/(m K) along a, 1.07 along b and 1.30 along c. Tunnelling isn't calculated again for the mean values without four-phonon scattering and with one isotope of each element, but is held at 0.87 W/(m K).", "By the fitted force constants, the lowest optical mode at Γ is 104 cm⁻¹, with 57% of its kinetic energy on O and 35% on Li; and the lowest mode of the waves that double the cell, at q = (0, 1/2, 1), is 22 cm⁻¹, with 85% of its kinetic energy on O and 11% on Ca. Under 40 cm⁻¹ the fit can be off by tens of cm⁻¹, and can hide a weak instability. A mode can be low because its atoms are heavy, so these shares needn't show which atom is held most loosely.", "At 600 K its phonons are strongly damped. Heat then also shifts their frequencies, which is left out, and can change the value by a third or more.", "In its harmonic spectrum, by frozen waves, a mode at Γ or on the zone's boundary is too soft, beside the calculation's noise, to be sure of its frequency or that it's real."]}, "run_times": {"this_property": ["Drawing of randomly displaced supercells: 2 s on 4 vCPUs (Intel Xeon).", "r²SCAN single point, 62 runs: from 8 s (88 atoms, 4 k-points) to 49 s (110 atoms, 2×2×2 k-mesh) on 16 vCPUs (AMD EPYC), summing to 15 min.", "r²SCAN single point, 6 runs (66 atoms, 4 k-points): 18 to 20 s each on 4 vCPUs (AMD EPYC), summing to 1.9 min.", "r²SCAN DFPT permittivity and Born charges with their ground state (22 atoms, 54 k-points, further k-points of its own for the field's response): 16 s on 16 vCPUs (AMD EPYC).", "phono3py and FourPhonon, phonon Boltzmann transport with three-phonon scattering and randomly sampled four-phonon processes, after a fit of force constants to given forces (22 atoms, 375 three-phonon q-points): 5.5 min on 16 vCPUs (Intel Xeon).", "Together these used 5.6 vCPU-hours."]}}